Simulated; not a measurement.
{"formula": "Fe2ScOsO8", "space_group": "Cmmm", "property": "orbital make-up of the electronic states", "method": {"name": "r²SCAN+U (U = 2.5 eV on Fe), with Löwdin's projections of the states", "program": "our DFT code", "known_error": "In our tests on eleven compounds of Cr to Ni, VASP's U, which acts on other orbitals than our DFT code's, gave the d states 1 to 9 points more of the valence edge, in one made the lowest empty state another band's, and moved the d states' centre up by up to 0.4 eV and the anion's p down by up to 0.6 in the five where those were compared, while another choice of orbitals often changes a share by 10 to 60% of itself."}, "notes": ["Our DFT code projects the states on free atoms' orbitals, made orthogonal by Löwdin's method, and our own script averages over energy, so counts and shares are approximate.", "A shell's centre is the mean energy of the middle 80% of its filled states, over all its element's atoms, and its marks are the means around their 10% and 90% points. Its count includes its share of the bonds, so a formally empty shell has one too.", "What a shell has below the lowest energy that is counted, as in the 2s bands of N, O and F, is left out, so its count can be short.", "Energies are from the valence-band top, and states are counted down to −12 eV. A shell may have gaps between its marks, so its centre is a mean and needn't be a level. Weight in a distant band can pull a mark far out, and the centre too.", "The U lowers the filled states of the shell that it acts on and raises the empty ones, so these figures depend on its size.", "The shares of the highest filled and the lowest empty state are means over any states that are degenerate with them. Those within 0.3 eV can differ, since a flatter band nearby can outweigh that state.", "The rest of the states lies in shells that aren't named, such as most elements' outer s, or in no orbital, as between the atoms. Most metals' empty p shells aren't projected on, so their neighbours' counts and shares take in part of that weight.", "The d shell of Sc is wide enough to take in part of the neighbours' states, so its weight in the filled states can be too high.", "These states are calculated without spin–orbit coupling, which would split Os 5d.", "The remaining notes are on the crystal's structure and ground state.", "The magnetic orders were compared without spin–orbit coupling, which is strong on Os, and can change which is lowest.", "r²SCAN+U can choose the wrong magnetic order, or give one to a crystal that really has none."], "caution": "The crystal's structure or ground state is in some doubt; see the notes after the results.", "structure": {"cell": {"a": 6.52, "b": 6.558, "c": 6.152}, "sites": [["Fe", "4k", 0, 0, 0.2391], ["Sc", "2b", 0.5, 0, 0], ["Os", "2c", 0.5, 0, 0.5], ["O", "4g", 0.1908, 0, 0], ["O", "4h", 0.2154, 0, 0.5], ["O", "8n", 0, 0.3029, 0.2745]], "relaxed_in": "r²SCAN+U (U = 2.5 eV on Fe)", "starting_structure": "a calculated one, made by putting other elements into a structure from the Materials Project or the Crystallography Open Database and relaxing it with the learned potential PET-OMat"}, "values": {"filled_shells": {"Fe 3d": {"electrons_per_atom": 5.6, "centre_eV": -6.02, "lower_mark_eV": -7.5, "upper_mark_eV": -2.1}, "Sc 3d": {"electrons_per_atom": 1.1, "centre_eV": -3.52, "lower_mark_eV": -6.4, "upper_mark_eV": -1.3}, "Os 5d": {"electrons_per_atom": 4.9, "centre_eV": -5.78, "lower_mark_eV": -7.6, "upper_mark_eV": -1.2}, "O 2p": {"electrons_per_atom": 4.9, "centre_eV": -3.38, "lower_mark_eV": -6.7, "upper_mark_eV": -1.2}}, "shares_within_0.3_eV_of_the_valence_band_top_percent": {"O 2p": 46, "Os 5d": 43, "Fe 3d": 7, "Sc 3d": 1, "the rest": 3}, "shares_within_0.3_eV_of_the_conduction_band_bottom_percent": {"O 2p": 47, "Os 5d": 41, "Fe 3d": 7, "Sc 3d": 1, "the rest": 4}, "shares_of_the_highest_filled_state_percent": {"O 2p": 51, "Os 5d": 40, "Fe 3d": 5, "Sc 3d": 1, "the rest": 2}, "shares_of_the_lowest_empty_state_percent": {"Os 5d": 48, "O 2p": 41, "Fe 3d": 5, "Sc 3d": 2, "the rest": 4}}, "ground_state": {"method": "r²SCAN+U", "program": "our DFT code", "energy_above_hull_meV_per_atom": 63, "magnetic_order": "antiferromagnetic"}, "notes_on_the_results": {"notes": ["The remaining notes are on the crystal's structure and ground state.", "The electrons with a U may settle in several states, and this is the lowest that a search found in this cell.", "The crystal has moments on Os, which has no U, and in our tests on such compounds the gap in r²SCAN+U was typically a third of HSE06's."]}, "run_times": {"this_property": ["Our DFT code, r²SCAN+U single point with density of states (24 atoms, 5×5×5 k-mesh, 10×10×10 k-mesh for the density of states, spin-polarised): 95 s on 16 vCPUs (Intel Xeon)."]}}